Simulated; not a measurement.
{"formula": "C13H32Br2N2O2", "space_group": "P1", "property": "refractive index and optical absorption", "method": {"name": "r²SCAN+rVV10 by independent particles, moved to HSE06's gap, without excitons, local fields, phonons or spin–orbit coupling", "program": "dft", "known_error": "In our tests on three crystals of molecules or rare-gas atoms the refractive index was 6 to 9% too high, partly because their relaxed cells are denser than the measured ones."}, "notes": ["The onsets rest on HSE06's gap, which is too narrow in such crystals, and leave out excitons, which lower a real edge and so take back much of that error, or reverse it. In our two tests, that gap lay 0.3 and 0.4 eV above the measured edge of absorption.", "The remaining notes are on the crystal's structure and ground state.", "In a crystal of molecules, the gap in r²SCAN+rVV10 was typically 35 to 45% narrower than by G₀W₀ in our tests."], "caution": "Some of these results are doubtful; see the notes after them.", "values": {"refractive_index_at_long_wavelengths": 1.61, "electronic_permittivity": 2.59, "refractive_index_at_589_nm": 1.63, "refractive_index_at_589_nm_by_polarisation": {"at 40° from b": 1.62, "at 29° from a": 1.62, "at 33° from c": 1.63}, "birefringence_at_long_wavelengths": 0.016, "birefringence_at_589_nm": 0.017, "abbe_number": 53, "onset_of_direct_absorption_at_1_per_μm_eV": 6.27, "onset_above_band_gap_eV": 0.11, "onset_of_direct_absorption_at_10_per_μm_eV": 6.65, "direct_absorption_at_589_nm_per_μm": 0, "efficiency_of_an_ideal_solar_cell_0.5_μm_thick_by_direct_absorption_percent": 0.0}, "structure": {"cell": {"a": 6.812, "b": 6.835, "c": 10.617, "alpha": 103.57, "beta": 93.48, "gamma": 111.69}, "sites": [["C", "1a", 0, 0, 0], ["C", "1a", 0.0091, 0.0575, 0.8698], ["C", "1a", 0.0711, 0.7499, 0.2491], ["C", "1a", 0.1502, 0.6167, 0.1408], ["C", "1a", 0.2042, 0.44, 0.3712], ["C", "1a", 0.2268, 0.8111, 0.3752], ["C", "1a", 0.3586, 0.6242, 0.2062], ["C", "1a", 0.5492, 0.8011, 0.578], ["C", "1a", 0.5579, 0.7519, 0.4321], ["C", "1a", 0.6646, 0.0975, 0.8518], ["C", "1a", 0.6876, 0.741, 0.8366], ["C", "1a", 0.7749, 0.9179, 0.6544], ["C", "1a", 0.7914, 0.7935, 0.9781], ["H", "1a", 0.0712, 0.2318, 0.8763], ["H", "1a", 0.0298, 0.4494, 0.1042], ["H", "1a", 0.0499, 0.3734, 0.307], ["H", "1a", 0.0728, 0.8992, 0.2283], ["H", "1a", 0.0966, 0.9803, 0.8078], ["H", "1a", 0.1435, 0.9739, 0.027], ["H", "1a", 0.1542, 0.7994, 0.4631], ["H", "1a", 0.1794, 0.6842, 0.057], ["H", "1a", 0.1789, 0.4658, 0.4731], ["H", "1a", 0.2503, 0.2899, 0.6762], ["H", "1a", 0.2884, 0.3313, 0.3476], ["H", "1a", 0.3516, 0.9746, 0.3932], ["H", "1a", 0.3942, 0.4794, 0.1717], ["H", "1a", 0.4279, 0.2441, 0.6065], ["H", "1a", 0.458, 0.9026, 0.6032], ["H", "1a", 0.469, 0.6489, 0.6036], ["H", "1a", 0.4923, 0.771, 0.202], ["H", "1a", 0.4959, 0.014, 0.8092], ["H", "1a", 0.5137, 0.683, 0.8215], ["H", "1a", 0.6301, 0.6333, 0.4017], ["H", "1a", 0.6462, 0.9011, 0.4045], ["H", "1a", 0.6819, 0.1292, 0.9583], ["H", "1a", 0.6666, 0.31, 0.4366], ["H", "1a", 0.6874, 0.828, 0.0464], ["H", "1a", 0.7372, 0.6265, 0.7705], ["H", "1a", 0.7368, 0.2496, 0.8245], ["H", "1a", 0.8005, 0.4024, 0.5798], ["H", "1a", 0.8211, 0.6536, 0.9926], ["H", "1a", 0.8563, 0.0795, 0.6395], ["H", "1a", 0.8708, 0.8217, 0.6275], ["H", "1a", 0.9079, 0.6502, 0.2577], ["H", "1a", 0.9946, 0.1317, 0.0791], ["O", "1a", 0.3052, 0.1769, 0.6475], ["O", "1a", 0.6568, 0.3508, 0.5301], ["N", "1a", 0.339, 0.6548, 0.35], ["N", "1a", 0.7793, 0.9543, 0.8], ["Br", "1a", 0.0979, 0.5517, 0.7388], ["Br", "1a", 0.6107, 0.205, 0.2136]], "relaxed_in": "r²SCAN+rVV10", "starting_structure": "a measured one from the Crystallography Open Database"}, "ground_state": {"method": "r²SCAN+rVV10", "program": "dft", "energy_above_hull_meV_per_atom": 102, "magnetic_order": "none"}, "notes_on_the_results": {"notes": ["Every transition is moved up by 0.85 eV, which makes the least direct gap 6.19 eV, as in HSE06. The band gap in HSE06 is 6.17 eV, and without phonons nothing is absorbed between the two.", "The transition across r²SCAN+rVV10's least direct gap, at Γ, is weak: its Kane energy 2|p|²/m is 0.39 eV, as a mean over polarisations. The first transition at that point whose mean Kane energy is 1 eV or more lies 0.13 eV higher.", "Some polarisation reaches 1 per μm at 6.22 eV, and at 6.36 eV all of them do, a spread of 0.14 eV. The first polarisation lies nearly perpendicular to the ac plane and the last at 29° from c, 85° apart.", "Up to 13 eV, the mean ε₂, smoothed by 0.1 eV, has a peak of 1.5 at 7.0 eV.", "Spin–orbit coupling, which is left out, narrows the least direct gap by 0.13 eV, and may move the onsets by as much.", "The remaining notes are on the crystal's structure and ground state.", "Its volume ends 6% smaller than in the measured structure from which it began. The calculation leaves out thermal and zero-point expansion."]}, "run_times": {"this_property": ["HSE06 single point with band energies (51 atoms, 18 k-points, bands at 6 k-points): 56 s on 16 vCPUs (Intel Xeon).", "r²SCAN+rVV10 single point with independent-particle optics (51 atoms, 48 k-points, 174 bands, k·p interpolation between the k-points): 75 s on 16 vCPUs (Intel Xeon).", "r²SCAN+rVV10 single point with independent-particle optics (51 atoms, 48 k-points, 1 k-point for the optics, 79 empty bands): 57 s on 16 vCPUs (Intel Xeon).", "Together these used 50 vCPU-minutes."]}}